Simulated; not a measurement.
{"formula": "Rb2CaSnO4", "space_group": "I-4", "property": "band gap", "method": {"name": "HSE06, without phonons or spin–orbit coupling, but for the values that name the coupling", "program": "dft", "known_error": "In our tests on crystals other than halides to which it gave 4 to 6 eV, HSE06 missed 14 measured band gaps by 0.4 eV on average, nearly always too narrow, and 28 edges of absorption by as much, either way."}, "notes": ["The change that spin–orbit coupling makes to the gap is from HSE06 made self-consistent with it."], "values": {"band_gap_eV": 4.32, "gap_type": "direct", "valence_top_at": "Γ", "conduction_bottom_at": "Γ", "least_direct_gap_eV": 4.32, "band_gap_with_spin_orbit_eV": 4.31, "least_direct_gap_with_spin_orbit_eV": 4.31}, "structure": {"cell": {"a": 6.218, "c": 8.441}, "sites": [["Rb", "2a", 0, 0, 0], ["Rb", "2c", 0, 0.5, 0.25], ["Ca", "2b", 0, 0, 0.5], ["Sn", "2d", 0, 0.5, 0.75], ["O", "8g", 0.1472, 0.2751, 0.6277]], "relaxed_in": "r²SCAN", "starting_structure": "a calculated one from the Alexandria database"}, "ground_state": {"method": "r²SCAN", "program": "dft", "energy_above_hull_meV_per_atom": 66, "band_gap_eV": 3.3, "band_gap_with_spin_orbit_eV": 3.3, "magnetic_order": "none"}, "run_times": {"this_property": ["HSE06 single point with band energies (8 atoms, 3×3×3 k-mesh, bands at 5 k-points): 9 s on 16 vCPUs (Intel Xeon).", "HSE06 single point (8 atoms, 3×3×3 k-mesh): 5 s on 16 vCPUs (AMD EPYC).", "HSE06+SOC single point (8 atoms, 3×3×3 k-mesh): 47 s on 16 vCPUs (Intel Xeon).", "Together these used 16 vCPU-minutes."]}}